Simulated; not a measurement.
{"title": "Selective deposition: binding and first reactions of HfCp(OMe)₃ [(cyclopentadienyl)trimethoxohafnium] on β-Si₃N₄(0001) with 6.0 OH and 6.0 NH per nm²", "notation": "A star marks what is bound to the surface. Cp is cyclopentadienyl and OMe is methoxo.", "series": [{"series": "Selective deposition: HfCp(OMe)₃ [(cyclopentadienyl)trimethoxohafnium] on each surface", "what_changes": "the surface"}, {"series": "Selective deposition: each precursor on β-Si₃N₄(0001) with 6.0 OH and 6.0 NH per nm²", "what_changes": "the precursor"}], "method": {"slab": "The slab was cut from the bulk crystal, with five atomic planes. Its lowest layers are held at the bulk's places, and their cut bonds are capped with H. Its top was annealed with the learned potential PET-MAD-S 1.6, and r²SCAN+rVV10 then chose among several forms. For this record DFT relaxed all but the 60 held atoms of the slab's 150 (Si₄₅N₆₀H₃₆O₉), in a periodic cell of 13.16 by 13.16 Å at 120° (1.50 nm²) that is 30 Å high.", "dft": "Plane-wave PAW DFT, with a cutoff of 540 eV (around which the plane waves fade out), the Γ point alone, Gaussian smearing of 0.01 eV and a dipole correction. Each gas is one molecule in a box, at the same cutoff. Structures were converged on r²SCAN+rVV10's own forces, to 0.03 eV/Å unless a doubt says otherwise, by our optimiser, in which a learned potential only chooses the next point. Each energy is then a single point with a search for lower electronic states, magnetic ones included. The values in HSE06-D3(BJ), optB88-vdW, rev-vdW-DF2 and ωB97M-V are such single points on r²SCAN+rVV10's structures, and not those methods' own minima or saddles.", "search_for_poses": "Poses of the whole molecule were proposed by the learned potential PET-MAD-S 1.6.0 and another learned potential, from 240 starts and by brief heating. DFT relaxed 7 of the lowest. The bound state is the lowest that stayed whole, of those and of the reactions' own starts, and a lower one may exist.", "search_for_reactions": "The sorts of reaction were chosen by rule, from the molecule's groups and the face's sites. Each was searched with the potential PET-MAD (PET-MAD-S 1.6, learned from r²SCAN without spin), with D3(BJ) added, from many docked starts at a few sites of each kind and from the lowest poses, by climbing from half-made bonds and by driving them. A second search with a learned potential proposed further paths. DFT followed the likeliest paths of the likeliest sorts, going by their tops and by how firmly their products are held. A product is its own path's, and a lower one may lie at another site. A saddle has a negative curvature in DFT, and was followed down on both sides. No barrier was searched for between the gas, the bound state and a path's own start. A lower path, or another reaction altogether, may exist.", "warnings": "The optimiser's points go through the program's interface for dynamics, which can warn of a trajectory's energy whenever the search jumps to an unrelated structure. A real change of electronic state at a given structure shows against its single point, and is then listed as a doubt.", "states": "All of these are r²SCAN+rVV10's, unless a key names another method. An atom's number is its place in the cell, and a bonded neighbour is any atom within about 1.3 times the sum of the covalent radii, which at a saddle can be a mere contact. Energies count from the surface before the step, with any arriving gas far away. An imaginary wavenumber is from DFT's curvature along a direction that the optimiser's model gave, so its size is a lower limit. A slab's gap and edges are those of the whole thin slab at its k-points, surface states and underside included, so they aren't the material's own. Where a molecule has no bound empty level, its LUMO is a state of its box. The dipole is the whole cell's, and is positive where its positive end is on top. Lists of vibrations hold the other atoms still, and so can give a smaller imaginary one. Positions are those of the molecule and the atoms that hold it, with the vacuum along +z."}, "known_errors": ["This method's transition states missed our check against measurements: r²SCAN+rVV10 put 18 of 19, mostly of small molecules on silicon and metals, lower against the gas than experiments do, and was off by 0.38 eV on average (76% of their mean size, or 3.7 decades in a rate at 250 °C), and rev-vdW-DF2 by 0.30 eV (59%). A second check judged r²SCAN+rVV10's mean errors by pass marks that we fixed beforehand. Its measurements are mostly of small molecules, and its desorptions mostly of weakly bound ones, near 200 K. The 55 free-energy barriers to desorption from metals were 22% off, mostly too high, which passes, but is no better than guessing one value for all (rev-vdW-DF2 was 30% off, mostly too low, and misses). Without Au and Ag r²SCAN+rVV10's error is 32%, which would miss. The 31 on bare oxides and graphite were 18% off, which passes (rev-vdW-DF2 was 29% off, and misses). The 20 prefactors of desorption were 1.5 decades off, mostly too high, which only just passes, but is no better than guessing one value for all. The 16 free-energy barriers to a first reaction on metals were 26% off, mostly too low, which misses (rev-vdW-DF2 was 26% off, mostly too low, and misses). The 14 free-energy barriers to a layer's decomposition on metals were 51% off, mostly too high, which misses, and is no better than guessing one value for all (rev-vdW-DF2 was 50% off, and misses). The worst was four times too high, in a perfect layer that left its fragments no free site, and 3 more layers gave no value. The 10 chances that a precursor reacts at a collision were 4.2 decades off, too high in 8, which misses, and is no better than guessing one value for all (rev-vdW-DF2 was 4.0 decades off, too high in 8, and misses). About half of those references are our estimates from the dose that saturates a face, whereas the calculation is for its best site. The 12 chances that H₂ or CH₄ reacts at a collision with a metal were 1.6 decades off, too high in 12, which passes (rev-vdW-DF2 was 1.0 decades off, too high in 10, and passes). The 43 full layers' densities were 27% off, which misses. On metals the outcome was right for 42 of 43 molecules that react on heating, and 18 of 27 that leave whole, which misses. Another 5 of its slowest cases hadn't ended. No rate was checked for a precursor of Mo, Ru or Hf, on a native oxide, or for any precursor on a layer.", "In r²SCAN+rVV10, 39 bound states moved by 0.02 eV on average (1% of the binding), and by 0.2 eV at most. The tops of 34 fastest reactions moved by 0.11 eV (11% of the barrier): four were lower by 0.1 to 0.5 eV, and three were higher, the worst by 0.8 and 1.2 eV. Once a slower reaction's top fell by 0.5 eV, which made it the fastest. Both searches share their potentials and their rules for sites, so they can miss the same path.", "Outside the rates, energies are electronic ones, extrapolated to no smearing, with no zero-point, thermal or entropy terms and no spin–orbit coupling. They hold for this slab and coverage, and the slab's size wasn't varied for this case.", "The face is one ideal slab, without steps, defects or impurities other than any that its description names, and it carries one such molecule in each cell.", "These are calculated steps on ideal slabs, and no forecast of whether or where a film grows, even where the methods agree. A rule that we built on such steps called 22 of 50 published cases of selective deposition rightly (44%), where always saying “no selectivity” gets 25.", "The hydroxylated Si₃N₄ slab isn't in its lowest form. The values here count from the slab as it was prepared, unless they say otherwise."], "binding": {"value": {"quantity": "adsorption energy, which is negative where it binds. With its sign turned it's the barrier to desorption, if none lies in the way of adsorption", "eV": {"r²SCAN+rVV10": -1.26, "HSE06-D3(BJ)": -1.21, "optB88-vdW": -1.33, "rev-vdW-DF2": -1.02, "ωB97M-V": -1.29}, "agreement": "The slab's 5 methods with dispersion agree on the sign, and span 0.31 eV, or 25% of r²SCAN+rVV10's value."}, "relaxed_poses_above_the_lowest_in_r²SCAN+rVV10_eV": "0.00, 0.01, 0.06, 0.06, 0.21, 0.29, 0.57. These are the relaxations' own energies, before any search for a lower magnetic state.", "held_by": "1 bond between its Hf and the face's O and 4 hydrogen bonds between its O and the face's H", "shortest_distances_Å": {"its Hf to the face's O": 2.34, "its O to the face's H": 1.72}, "its_most_stretched_bond": "Hf–O, by 5%", "states": {"the surface alone": {"bonded_neighbours_Å": {"H136": "O133 0.97", "O140": "H143 0.97, Si89 1.63"}, "bader_charges_e": {"H136": 0.61, "O140": -1.46}, "gap_eV": {"r²SCAN+rVV10": 4.69, "HSE06-D3(BJ)": 5.07}, "band_edges_from_the_vacuum_eV": {"r²SCAN+rVV10": {"highest_filled": -6.61, "lowest_empty": -1.92}, "HSE06-D3(BJ)": {"highest_filled": -7.25, "lowest_empty": -2.17}}, "dipole_e_Å": -1.2}, "the free molecule": {"bonded_neighbours_Å": {"Hf151": "O173 1.92, O168 1.92, O163 1.93, C155 2.51, C154 2.52, C156 2.52, C153 2.52, C152 2.52", "O163": "C162 1.39, Hf151 1.93"}, "bader_charges_e": {"Hf151": 2.53, "O163": -1.25}, "homo_lumo_gap_eV": {"r²SCAN+rVV10": 5.6, "HSE06-D3(BJ)": 6.09}}, "the bound molecule": {"bonded_neighbours_Å": {"H136": "O133 0.99", "O140": "H143 1.01, Si89 1.67, Hf151 2.34", "Hf151": "O168 1.96, O173 2.02, O163 2.03, O140 2.34, C155 2.48, C156 2.49, C154 2.53, C152 2.53, C153 2.56", "O163": "C162 1.42, Hf151 2.03"}, "bader_charges_e": {"H136": 0.64, "O140": -1.5, "Hf151": 2.54, "O163": -1.23, "sum over the atoms from the gas": 0.04}, "gap_eV": {"r²SCAN+rVV10": 4.68, "HSE06-D3(BJ)": 5.03}, "dipole_e_Å": -0.78}}, "vibrations": {"method": "r²SCAN+rVV10, harmonic, with imaginary wavenumbers written as negative", "moving_atoms": "C8H18HfO4", "zero_point_energy_less_the_reactants_eV": 0.05, "wavenumbers_per_cm": [3386, 3249, 3236, 3226, 3224, 3210, 3208, 3106, 3064, 3058, 3051, 3047, 3042, 3000, 2979, 2978, 2947, 2871, 1499, 1494, 1491, 1488, 1487, 1485, 1471, 1466, 1464, 1463, 1461, 1389, 1386, 1279, 1218, 1189, 1187, 1182, 1172, 1172, 1167, 1149, 1091, 1085, 1083, 1075, 1050, 1047, 1038, 1033, 1029, 963, 941, 911, 908, 864, 860, 840, 817, 813, 810, 807, 687, 631, 629, 540, 507, 479, 443, 402, 307, 302, 294, 265, 254, 242, 233, 221, 193, 182, 164, 149, 136, 132, 122, 113, 110, 95, 82, 74, 61, 51, 41, 31, 28]}, "positions_Å": "Si89 10.49 0.19 13.00; O133 15.14 1.36 14.33; H136 14.42 1.37 15.01; O140 11.14 1.02 14.29; H143 11.97 1.50 13.97; Hf151 11.58 0.55 16.54; C152 10.18 2.44 17.47; C153 9.31 1.73 16.61; C154 9.12 0.43 17.13; C155 9.87 0.34 18.33; C156 10.52 1.58 18.54; H157 10.51 3.46 17.34; H158 8.85 2.11 15.71; H159 8.53 -0.34 16.67; H160 9.96 -0.54 18.95; H161 11.19 1.80 19.35; C162 13.70 2.73 16.83; O163 13.06 1.81 15.96; H164 14.63 3.08 16.38; H165 13.92 2.27 17.80; H166 13.07 3.61 16.99; C167 14.03 -0.73 17.70; O168 12.77 -0.15 17.93; H169 14.71 -0.02 17.19; H170 14.49 -1.01 18.65; H171 13.95 -1.62 17.06; C172 11.15 -2.47 16.49; O173 11.47 -1.30 15.74; H174 10.07 -2.51 16.66; H175 11.67 -2.48 17.45; H176 11.44 -3.36 15.92"}, "reactions": [{"sort": "exchange of its OMe with the face's O–H", "equation": "O–H* + HfCp(OMe)₃ → O–Hf(C₅H₅)(OMe)₂* + MeOH", "reacting_bonds": {"where_the_path's_search_began": "at an OH bonded to one Si, with that group's own hydrogen", "bonds_to_form": ["H149–O173", "Hf151–O146"], "bonds_to_break": ["O146–H149"], "bonds_free_to_break_or_stay": ["Hf151–O173"]}, "outcome": "One saddle was found on the path.", "values": [{"quantity": "barrier, from the bound molecule to the highest saddle", "eV": {"r²SCAN+rVV10": 0.3, "HSE06-D3(BJ)": 0.28, "optB88-vdW": 0.3, "rev-vdW-DF2": 0.31, "ωB97M-V": 0.32}, "agreement": "The slab's 5 methods with dispersion span 0.04 eV, or 13% of r²SCAN+rVV10's value."}, {"quantity": "energy of the highest saddle, from the reactants apart", "eV": {"r²SCAN+rVV10": -0.96, "HSE06-D3(BJ)": -0.92, "optB88-vdW": -1.04, "rev-vdW-DF2": -0.72, "ωB97M-V": -0.98}, "agreement": "The slab's 5 methods with dispersion agree on the sign, and span 0.32 eV, or 33% of r²SCAN+rVV10's value."}, {"quantity": "reaction energy with all the products on the surface, from the reactants apart", "eV": {"r²SCAN+rVV10": -1.66, "HSE06-D3(BJ)": -1.63, "optB88-vdW": -1.73, "rev-vdW-DF2": -1.38, "ωB97M-V": -1.8}, "agreement": "The slab's 5 methods with dispersion agree on the sign, and span 0.42 eV, or 25% of r²SCAN+rVV10's value."}, {"quantity": "reaction energy with the by-product in the gas, from the reactants apart", "eV": {"r²SCAN+rVV10": -0.94, "HSE06-D3(BJ)": -1.08, "optB88-vdW": -1.04, "rev-vdW-DF2": -0.81, "ωB97M-V": -1.07}, "agreement": "The slab's 5 methods with dispersion agree on the sign, and span 0.27 eV, or 29% of r²SCAN+rVV10's value."}, {"quantity": "desorption energy of the by-product, which includes the surface's relaxation afterwards, with no barrier searched for", "eV": {"r²SCAN+rVV10": 0.72, "HSE06-D3(BJ)": 0.55, "optB88-vdW": 0.69, "rev-vdW-DF2": 0.57, "ωB97M-V": 0.73}, "agreement": "The slab's 5 methods with dispersion agree on the sign, and span 0.18 eV, or 25% of r²SCAN+rVV10's value."}], "states": [{"state": "the path's start", "is": "a minimum", "energy_eV": -1.05, "lengths_Å": {"H149–O173": 1.58, "Hf151–O146": 2.29, "O146–H149": 1.0, "Hf151–O173": 2.06}, "bonded_neighbours_Å": {"O146": "H149 1.00, Si92 1.66, Hf151 2.29", "H149": "O146 1.00", "Hf151": "O163 1.93, O168 2.05, O173 2.06, O146 2.29, C153 2.47, C152 2.48, C154 2.52, C156 2.53, C155 2.56", "O173": "C172 1.41, Hf151 2.06"}, "bader_charges_e": {"O146": -1.5, "H149": 0.64, "Hf151": 2.54, "O173": -1.25, "sum over the atoms from the gas": 0.07}, "gap_eV": {"r²SCAN+rVV10": 4.45, "HSE06-D3(BJ)": 5.07}, "dipole_e_Å": -0.55}, {"state": "the saddle", "is": "a saddle", "energy_eV": -0.96, "lengths_Å": {"H149–O173": 1.23, "Hf151–O146": 2.21, "O146–H149": 1.17, "Hf151–O173": 2.14}, "angles_deg": {"O146–H149–O173": 141, "Hf151–O173–H149": 79, "H149–O146–Hf151": 77, "O173–Hf151–O146": 62}, "imaginary_wavenumber_per_cm": 684, "bonded_neighbours_Å": {"O146": "H149 1.17, Si92 1.64, Hf151 2.21", "H149": "O146 1.17, O173 1.23, Hf151 2.25", "Hf151": "O163 1.92, O168 2.03, O173 2.14, O146 2.21, H149 2.25, C152 2.46, C153 2.48, C156 2.51, C154 2.54, C155 2.57", "O173": "H149 1.23, C172 1.42, Hf151 2.14"}, "bader_charges_e": {"O146": -1.52, "H149": 0.63, "Hf151": 2.55, "O173": -1.24}, "gap_eV": {"r²SCAN+rVV10": 4.22, "HSE06-D3(BJ)": 5.07}, "dipole_e_Å": -0.4}, {"state": "the path's end", "is": "a minimum", "energy_eV": -1.66, "lengths_Å": {"H149–O173": 0.96, "Hf151–O146": 1.99, "O146–H149": 2.84, "Hf151–O173": 2.41}, "bonded_neighbours_Å": {"O146": "Si92 1.61, Hf151 1.99", "H149": "O173 0.96", "Hf151": "O163 1.91, O146 1.99, O168 2.05, O173 2.41, C152 2.49, C153 2.50, C156 2.52, C154 2.54, C155 2.56", "O173": "H149 0.96, C172 1.44, Hf151 2.41"}, "bader_charges_e": {"O146": -1.53, "H149": 0.6, "Hf151": 2.57, "O173": -1.17}, "gap_eV": {"r²SCAN+rVV10": 4.19, "HSE06-D3(BJ)": 5.07}, "dipole_e_Å": -0.26}, {"state": "the surface after the step", "is": "a minimum", "lengths_Å": {"Hf151–O146": 1.96}, "bonded_neighbours_Å": {"O146": "Si92 1.62, Hf151 1.96", "Hf151": "O163 1.90, O146 1.96, O168 1.99, C154 2.49, C153 2.49, C152 2.50, C155 2.51, C156 2.51"}, "bader_charges_e": {"O146": -1.52, "Hf151": 2.52}, "gap_eV": {"r²SCAN+rVV10": 4.25, "HSE06-D3(BJ)": 5.07}, "band_edges_from_the_vacuum_eV": {"r²SCAN+rVV10": {"highest_filled": -5.4, "lowest_empty": -1.15}, "HSE06-D3(BJ)": {"highest_filled": -6.01, "lowest_empty": -0.94}}, "dipole_e_Å": -0.2}, {"state": "the leaving gas", "is": "a molecule of CH₄O", "lengths_Å": {"H149–O173": 0.96}, "bonded_neighbours_Å": {"H149": "O173 0.96", "O173": "H149 0.96, C172 1.42"}, "bader_charges_e": {"H149": 0.56, "O173": -1.11}, "homo_lumo_gap_eV": {"r²SCAN+rVV10": 6.43, "HSE06-D3(BJ)": 7.07}}], "vibrations_at_its_top": {"method": "r²SCAN+rVV10, harmonic, with imaginary wavenumbers written as negative", "moving_atoms": "C8H17HfO4", "zero_point_energy_less_the_reactants_eV": -0.03, "wavenumbers_per_cm": [3402, 3232, 3219, 3216, 3205, 3199, 3115, 3099, 3080, 3076, 3060, 3059, 3056, 3003, 2988, 2983, 1811, 1499, 1497, 1491, 1487, 1483, 1480, 1474, 1468, 1467, 1466, 1463, 1389, 1385, 1287, 1220, 1183, 1180, 1175, 1174, 1163, 1146, 1127, 1105, 1091, 1082, 1076, 1064, 1041, 1035, 1033, 1016, 945, 909, 865, 861, 858, 841, 839, 821, 814, 634, 628, 617, 516, 485, 449, 408, 360, 303, 291, 279, 262, 247, 227, 217, 186, 172, 165, 157, 151, 130, 128, 109, 97, 93, 81, 73, 71, 58, 41, 32, 30, -628]}, "positions_Å": {"the saddle": "Si92 7.74 1.39 13.03; O146 6.83 1.47 14.38; H149 5.92 0.82 14.72; Hf151 6.34 2.29 16.38; C152 7.50 2.32 18.55; C153 7.03 0.99 18.38; C154 7.76 0.41 17.31; C155 8.69 1.37 16.84; C156 8.53 2.55 17.60; H157 7.12 3.03 19.27; H158 6.24 0.52 18.94; H159 7.64 -0.59 16.92; H160 9.39 1.23 16.02; H161 9.08 3.47 17.47; C162 3.40 3.09 17.23; O163 4.79 2.89 17.33; H164 2.96 2.43 16.47; H165 3.19 4.12 16.93; H166 2.92 2.90 18.19; C167 6.61 5.30 16.53; O168 6.72 4.16 15.67; H169 5.61 5.35 16.96; H170 7.34 5.26 17.33; H171 6.80 6.21 15.95; C172 4.36 -0.22 16.28; O173 5.03 0.81 15.57; H174 4.02 0.18 17.24; H175 5.01 -1.08 16.45; H176 3.48 -0.56 15.73", "the surface after the step": "Si92 7.73 1.35 13.01; O146 6.77 1.33 14.31; Hf151 6.48 2.12 16.08; C152 7.34 2.18 18.43; C153 6.85 0.87 18.20; C154 7.67 0.26 17.22; C155 8.68 1.19 16.85; C156 8.47 2.37 17.59; H157 6.93 2.91 19.11; H158 5.99 0.43 18.68; H159 7.55 -0.73 16.82; H160 9.45 1.02 16.11; H161 9.06 3.27 17.51; C162 3.41 1.76 17.07; O163 4.61 1.91 16.37; H164 2.94 0.81 16.81; H165 2.72 2.56 16.81; H166 3.60 1.79 18.15; C167 6.61 5.21 16.65; O168 6.67 4.08 15.79; H169 5.62 5.27 17.12; H170 7.37 5.14 17.44; H171 6.79 6.12 16.08"}}, {"sort": "exchange of its C₅H₅ with the face's O–H", "equation": "O–H* + HfCp(OMe)₃ → O–Hf(OMe)₃* + CpH", "reacting_bonds": {"where_the_path's_search_began": "at an OH bonded to one Si, with that group's own hydrogen", "bonds_to_form": ["H136–C152", "Hf151–O133"], "bonds_to_break": ["O133–H136"], "bonds_free_to_break_or_stay": ["Hf151–C152", "Hf151–C153", "Hf151–C154", "Hf151–C155", "Hf151–C156"]}, "outcome": "One saddle was found on the path. The product has a lower form, which a learned potential found and DFT relaxed, and the way to it wasn't calculated.", "doubts": ["Some of these results are doubtful; see the notes after them."], "values": [{"quantity": "barrier, from the bound molecule to the highest saddle", "eV": {"r²SCAN+rVV10": 1.08, "HSE06-D3(BJ)": 1.13, "optB88-vdW": 0.99, "rev-vdW-DF2": 1.03, "ωB97M-V": 1.22}, "agreement": "The slab's 5 methods with dispersion span 0.23 eV, or 21% of r²SCAN+rVV10's value."}, {"quantity": "energy of the highest saddle, from the reactants apart", "eV": {"r²SCAN+rVV10": -0.18, "HSE06-D3(BJ)": -0.08, "optB88-vdW": -0.35, "rev-vdW-DF2": 0.01, "ωB97M-V": -0.07}, "agreement": "The slab's 5 methods with dispersion lie on both sides of zero, and span 0.36 eV, or 200% of r²SCAN+rVV10's value."}, {"quantity": "reaction energy with all the products on the surface, from the reactants apart", "eV": {"r²SCAN+rVV10": -0.88, "HSE06-D3(BJ)": -0.82, "optB88-vdW": -1.09, "rev-vdW-DF2": -0.67, "ωB97M-V": -0.96}, "agreement": "The slab's 5 methods with dispersion agree on the sign, and span 0.42 eV, or 48% of r²SCAN+rVV10's value."}, {"quantity": "reaction energy with the by-product in the gas, from the reactants apart", "eV": {"r²SCAN+rVV10": -0.4, "HSE06-D3(BJ)": -0.52, "optB88-vdW": -0.65, "rev-vdW-DF2": -0.39, "ωB97M-V": -0.48}, "agreement": "The slab's 5 methods with dispersion agree on the sign, and span 0.26 eV, or 65% of r²SCAN+rVV10's value."}, {"quantity": "the same, with the product in its settled form", "eV": {"r²SCAN+rVV10": -0.52, "HSE06-D3(BJ)": -0.7, "optB88-vdW": -0.81, "rev-vdW-DF2": -0.56, "ωB97M-V": -0.62}, "agreement": "The slab's 5 methods with dispersion agree on the sign, and span 0.29 eV, or 56% of r²SCAN+rVV10's value."}, {"quantity": "desorption energy of the by-product, which includes the surface's relaxation afterwards, with no barrier searched for", "eV": {"r²SCAN+rVV10": 0.48, "HSE06-D3(BJ)": 0.3, "optB88-vdW": 0.44, "rev-vdW-DF2": 0.27, "ωB97M-V": 0.48}, "agreement": "The slab's 5 methods with dispersion agree on the sign, and span 0.21 eV, or 44% of r²SCAN+rVV10's value."}], "notes": ["Where two minima follow each other on the path, the saddle between them wasn't located. They can differ in conformation or in bonding."], "states": [{"state": "the saddle", "is": "a saddle", "energy_eV": -0.18, "lengths_Å": {"H136–C152": 1.36, "Hf151–O133": 2.14, "O133–H136": 1.29, "Hf151–C152": 3.42, "Hf151–C153": 3.22, "Hf151–C154": 2.64, "Hf151–C155": 2.59, "Hf151–C156": 3.12}, "angles_deg": {"O133–H136–C152": 163, "Hf151–C152–H136": 47, "H136–O133–Hf151": 99, "C152–Hf151–O133": 50, "C153–Hf151–O133": 62, "C154–Hf151–O133": 87, "C155–Hf151–O133": 91, "C156–Hf151–O133": 68}, "imaginary_wavenumber_per_cm": 1071, "bonded_neighbours_Å": {"O133": "Si85 1.67, Hf151 2.14", "H136": "C152 1.36", "Hf151": "O173 1.92, O168 1.97, O163 1.97, O133 2.14, C155 2.59, C154 2.64", "C152": "H157 1.08, H136 1.36, C153 1.44, C156 1.44", "C153": "H158 1.08, C154 1.38, C152 1.44", "C154": "H159 1.08, C153 1.38, C155 1.45, Hf151 2.64", "C155": "H160 1.08, C156 1.38, C154 1.45, Hf151 2.59", "C156": "H161 1.08, C155 1.38, C152 1.44"}, "bader_charges_e": {"O133": -1.49, "H136": 0.42, "Hf151": 2.61, "C152": -0.22, "C153": -0.05, "C154": -0.2, "C155": -0.2, "C156": -0.07}, "gap_eV": {"r²SCAN+rVV10": 3.46, "HSE06-D3(BJ)": 4.44}, "dipole_e_Å": 0.1}, {"state": "the path's end", "is": "a minimum", "energy_eV": -0.88, "lengths_Å": {"H136–C152": 1.09, "Hf151–O133": 2.02, "O133–H136": 2.66, "Hf151–C152": 3.63, "Hf151–C153": 3.33, "Hf151–C154": 2.83, "Hf151–C155": 2.74, "Hf151–C156": 3.19}, "bonded_neighbours_Å": {"O133": "Si85 1.64, Hf151 2.02", "H136": "C152 1.09", "Hf151": "O168 1.94, O173 1.95, O163 1.97, O133 2.02, C155 2.74, C154 2.83", "C152": "H136 1.09, H157 1.10, C153 1.49, C156 1.49", "C153": "H158 1.08, C154 1.35, C152 1.49", "C154": "H159 1.08, C153 1.35, C155 1.47, Hf151 2.83", "C155": "H160 1.08, C156 1.35, C154 1.47, Hf151 2.74", "C156": "H161 1.08, C155 1.35, C152 1.49"}, "bader_charges_e": {"O133": -1.54, "H136": 0.05, "Hf151": 2.62, "C152": 0.02, "C153": -0.04, "C154": -0.13, "C155": -0.15, "C156": -0.06}, "gap_eV": {"r²SCAN+rVV10": 2.76, "HSE06-D3(BJ)": 3.77}, "dipole_e_Å": 0.2}, {"state": "the surface after the step", "is": "a minimum", "lengths_Å": {"Hf151–O133": 1.96}, "bonded_neighbours_Å": {"O133": "Si85 1.64, Hf151 1.96", "Hf151": "O173 1.90, O168 1.94, O163 1.95, O133 1.96"}, "bader_charges_e": {"O133": -1.52, "Hf151": 2.64}, "gap_eV": {"r²SCAN+rVV10": 4.51, "HSE06-D3(BJ)": 5.07}, "band_edges_from_the_vacuum_eV": {"r²SCAN+rVV10": {"highest_filled": -5.21, "lowest_empty": -0.7}, "HSE06-D3(BJ)": {"highest_filled": -5.84, "lowest_empty": -0.77}}, "dipole_e_Å": -0.04}, {"state": "the settled product", "bonded_neighbours_Å": {"O133": "Si85 1.63, Hf151 1.96", "Hf151": "O173 1.90, O163 1.91, O133 1.96, O168 1.96"}, "bader_charges_e": {"O133": -1.52, "Hf151": 2.64}, "gap_eV": {"r²SCAN+rVV10": 4.66, "HSE06-D3(BJ)": 5.07}, "dipole_e_Å": -0.24}], "notes_on_the_results": {"doubts": ["Intermediate 1 lies 0.63 eV above the path's start. No path up to it was converged, so a higher saddle may lie there."]}}], "other_sorts_that_were_searched": [{"sort": "exchange of its OMe with the face's N–H", "equation": "N–H* + HfCp(OMe)₃ → N–Hf(C₅H₅)(OMe)₂* + MeOH", "outcome": "The potential ranked it behind those above, so DFT didn't follow it."}, {"sort": "exchange of its C₅H₅ with the face's N–H", "equation": "N–H* + HfCp(OMe)₃ → N–Hf(OMe)₃* + CpH", "outcome": "The potential ranked it behind those above, so DFT didn't follow it."}], "rates": {"about": "Rates are by transition-state theory, from each named method's energies on r²SCAN+rVV10's structures, with a value for each temperature. The spread is the range of the methods' logarithms. rev-vdW-DF2 and optB88-vdW are close kin, so their agreement shows little. Gases are ideal, with their translation, rigid rotation, symmetry number and spin. Calculated vibrations are r²SCAN+rVV10's harmonic ones, of the whole molecule and of the surface's light atoms that it engages. A small imaginary one counts as real, and any under 50 cm⁻¹ is raised to that. Estimated vibrations come from a rule of ours, which turns a gas's rigid motions into soft vibrations and is fitted to calculated ones, so their prefactors are only typical ones. On 919 calculated states, most of them outside that fit, it misses the free energy's thermal part by 12% on average (about 13-fold in a rate at 280 °C), and by far more with bulky ligands, so it's shifted to match a like calculated state where there is one. Every site is taken to cover 0.2 nm², to match the calculated one, to ignore its neighbours and to trap each molecule that strikes it while it's empty. Desorption follows from that by detailed balance. “At once” marks a constant over kT/h, about 10¹³ s⁻¹, where this theory fails and no spread is given. A reaction's rate is how fast an unreacted site is converted for good, if that were its only reaction. A product can fall back until its by-product leaves, or until a further step uses it up, which is assumed to take a second. Only the time that a site spends unreacted is counted, so a rate can exceed that step's. The rate includes the wait for a molecule, so it can't exceed the collisions, and methods that all reach that limit may still differ on the barrier. Tunnelling, other conformers and a weakly bound molecule's free gliding are left out, so the spread isn't the whole error. These are single steps on an ideal face, and not rates of growth.", "celsius": [150, 250, 350, 450], "gas_pressure_Pa": 10, "log10_collisions_with_a_site_per_second": [4.1, 4.1, 4.1, 4.0], "the_whole_molecule": {"vibrations": "calculated", "entropy_of_adsorption_J_per_mol_K_at_250_C_and_1_bar": -266, "desorption": {"log10_prefactor_per_second_at_250_C": 21.8, "arrhenius_activation_energy_eV_at_250_C": {"r²SCAN+rVV10": 1.19, "rev-vdW-DF2": 0.96, "optB88-vdW": 1.27, "HSE06-D3(BJ)": 1.14, "ωB97M-V": 1.23}, "log10_rate_constant_per_second": {"r²SCAN+rVV10": [7.6, 10.3, 12.1, "at once"], "rev-vdW-DF2": [10.4, 12.6, "at once", "at once"], "optB88-vdW": [6.7, 9.6, 11.5, 12.9], "HSE06-D3(BJ)": [8.2, 10.8, 12.5, "at once"], "ωB97M-V": [7.1, 9.9, 11.8, "at once"], "spread": [3.7, 3.0, null, null]}}, "log10_share_of_sites_taken_if_it_did_not_react": {"r²SCAN+rVV10": [-3.4, -6.2, -8.1, -9.4], "rev-vdW-DF2": [-6.2, -8.5, -10.0, -11.1], "optB88-vdW": [-2.5, -5.5, -7.5, -8.9], "HSE06-D3(BJ)": [-4.0, -6.7, -8.5, -9.8], "ωB97M-V": [-3.0, -5.8, -7.8, -9.2], "spread": [3.7, 3.0, 2.5, 2.2]}}, "reactions": [{"equation": "O–H* + HfCp(OMe)₃ → O–Hf(C₅H₅)(OMe)₂* + MeOH", "vibrations": "calculated", "over_its_transition_state_from_the_bound_molecule": {"log10_prefactor_per_second_at_250_C": 13.1, "arrhenius_activation_energy_eV_at_250_C": {"r²SCAN+rVV10": 0.25, "rev-vdW-DF2": 0.25, "optB88-vdW": 0.25, "HSE06-D3(BJ)": 0.23, "ωB97M-V": 0.27}, "log10_rate_constant_per_second": {"r²SCAN+rVV10": [10.1, 10.7, 11.0, 11.3], "rev-vdW-DF2": [10.0, 10.6, 11.0, 11.3], "optB88-vdW": [10.2, 10.7, 11.1, 11.4], "HSE06-D3(BJ)": [10.3, 10.8, 11.2, 11.5], "ωB97M-V": [9.9, 10.5, 10.9, 11.2], "spread": [0.4, 0.3, 0.3, 0.3]}}, "log10_reverse_rate_constant_per_second": {"r²SCAN+rVV10": [5.9, 7.2, 8.1, 8.8], "rev-vdW-DF2": [6.5, 7.7, 8.5, 9.1], "optB88-vdW": [6.0, 7.3, 8.2, 8.8], "HSE06-D3(BJ)": [5.9, 7.2, 8.1, 8.8], "ωB97M-V": [4.6, 6.1, 7.2, 8.0], "spread": [1.9, 1.6, 1.3, 1.1]}, "desorption_of_its_by_product": {"log10_prefactor_per_second_at_250_C": 17.4, "arrhenius_activation_energy_eV_at_250_C": {"r²SCAN+rVV10": 0.61, "rev-vdW-DF2": 0.46, "optB88-vdW": 0.58, "ωB97M-V": 0.61}, "log10_rate_constant_per_second": {"r²SCAN+rVV10": [10.2, 11.6, 12.5, 13.2], "rev-vdW-DF2": [12.0, 13.0, "at once", "at once"], "optB88-vdW": [10.5, 11.9, 12.7, "at once"], "HSE06-D3(BJ)": [12.2, "at once", "at once", "at once"], "ωB97M-V": [10.1, 11.5, 12.5, 13.1], "spread": [2.1, null, null, null]}}, "log10_chance_that_a_colliding_molecule_reacts_before_it_leaves": {"r²SCAN+rVV10": [0.0, -0.2, -1.1, -2.1], "rev-vdW-DF2": [-0.5, -2.0, -3.0, -3.8], "optB88-vdW": [0.0, 0.0, -0.6, -1.6], "HSE06-D3(BJ)": [0.0, -0.3, -1.4, -2.3], "ωB97M-V": [0.0, -0.1, -1.0, -2.0], "spread": [0.5, 2.0, 2.4, 2.2]}, "log10_rate_per_site_per_second_if_it_were_the_only_reaction": {"r²SCAN+rVV10": [4.1, 3.9, 3.0, 1.9], "rev-vdW-DF2": [3.6, 2.1, 1.0, 0.2], "optB88-vdW": [4.1, 4.1, 3.5, 2.5], "HSE06-D3(BJ)": [4.1, 3.8, 2.7, 1.7], "ωB97M-V": [4.1, 4.0, 3.1, 2.1], "spread": [0.5, 2.0, 2.5, 2.3]}}, {"equation": "O–H* + HfCp(OMe)₃ → O–Hf(OMe)₃* + CpH", "vibrations": "calculated and estimated", "over_its_transition_state_from_the_bound_molecule": {"log10_prefactor_per_second_at_250_C": 13.1, "log10_rate_constant_per_second": {"r²SCAN+rVV10": [0.9, 3.2, 4.8, 5.9], "rev-vdW-DF2": [1.4, 3.6, 5.1, 6.2], "optB88-vdW": [1.9, 4.1, 5.5, 6.6], "HSE06-D3(BJ)": [0.3, 2.7, 4.4, 5.6], "ωB97M-V": [-0.8, 1.8, 3.6, 4.9], "spread": [2.7, 2.3, 1.9, 1.7]}}, "log10_rate_per_site_per_second_if_it_were_the_only_reaction": {"r²SCAN+rVV10": [-2.5, -3.0, -3.3, -3.5], "rev-vdW-DF2": [-4.9, -4.9, -4.9, -4.8], "optB88-vdW": [-0.6, -1.4, -2.0, -2.3], "HSE06-D3(BJ)": [-3.8, -4.0, -4.1, -4.2], "ωB97M-V": [-3.8, -4.0, -4.2, -4.2], "spread": [4.3, 3.5, 2.9, 2.5]}}]}, "notes_on_the_results": {"doubts": ["The crystal's own narrow channels run straight through the slab, to its held back. Its lowest empty level lies at its back."]}, "run_times": ["placing of the adsorbate's starts, by geometry alone: 9 s on 4 vCPUs (Intel Xeon).", "relaxations with a learned potential, and not DFT, 2 runs (176 atoms): 4 to 71 s each on one shared H100.", "anneals by molecular dynamics, and relaxations with a learned potential, and not DFT, 3 runs (165 to 176 atoms): 25 to 71 s each on one shared H100.", "search for poses with the learned potential PET-MAD-S 1.6.0 and D3 (176 atoms): 2,303 s on 16 vCPUs (AMD EPYC).", "r²SCAN+rVV10 relaxation, with the learned potential PET-MAD choosing the steps, 15 runs (150 to 176 atoms): 42 to 291 s each on 16 vCPUs (AMD EPYC, Intel Xeon).", "r²SCAN+rVV10 single point, with a search for lower electronic states, 16 runs (150 to 176 atoms): 46 to 279 s each on 16 vCPUs (AMD EPYC, Intel Xeon).", "r²SCAN+rVV10 relaxation of a molecule in the DFT code, with the learned potential PET-MAD choosing the steps (26 atoms): 70 s on 16 vCPUs (AMD EPYC).", "r²SCAN+rVV10 single point of a molecule in the DFT code, with a search for lower electronic states (26 atoms): 55 s on 16 vCPUs (AMD EPYC).", "search for the step's paths with the learned potential PET-MAD and D3(BJ), 4 runs (176 atoms): 5,418 to 9,325 s each on 32 vCPUs (AMD EPYC).", "first guesses at the step's saddles with the learned potential PET-MAD and D3(BJ), 4 runs (176 atoms): 628 to 755 s each on 16 vCPUs (AMD EPYC, Intel Xeon).", "searches for saddles and their ends with a learned potential, and not DFT, 12 runs (176 atoms): 34 to 935 s each on one shared H100.", "turning groups about their bonds, with no energies, 4 runs: 3 to 5 s each on 4 vCPUs (AMD EPYC).", "checks of the proposed structures with the learned potential PET-MAD and D3(BJ), 4 runs (176 atoms): 348 to 1,633 s each on 8 vCPUs (AMD EPYC, Intel Xeon).", "r²SCAN+rVV10 search for saddles and their ends in the DFT code, with the learned potential PET-MAD choosing the steps, 2 runs (176 atoms): 2,292 to 3,006 s each on 32 vCPUs (Intel Xeon).", "r²SCAN+rVV10 relaxation of a molecule in the DFT code, with the learned potential PET-MAD choosing the steps, 2 runs (6 to 11 atoms): 20 to 70 s each on 8 vCPUs (AMD EPYC, Intel Xeon).", "r²SCAN+rVV10 single point of a molecule in the DFT code, with a search for lower electronic states, 2 runs (6 to 11 atoms): 17 to 195 s each on 8 vCPUs (AMD EPYC, Intel Xeon).", "rev-vdW-DF2 single point of a molecule in the DFT code, with a search for lower electronic states (26 atoms): 46 s on 16 vCPUs (AMD EPYC).", "optB88-vdW single point of a molecule in the DFT code, with a search for lower electronic states (26 atoms): 306 s on 16 vCPUs (Intel Xeon).", "HSE06-D3(BJ) single point of a molecule in the DFT code, with a search for lower electronic states (26 atoms): 15 s on one H100.", "ωB97M-V single point of a molecule in the DFT code, with a search for lower electronic states (26 atoms): 24 s on one H100.", "rev-vdW-DF2 single point of a molecule in the DFT code, with a search for lower electronic states, 2 runs (6 to 11 atoms): 20 to 58 s each on 8 vCPUs (Intel Xeon).", "optB88-vdW single point of a molecule in the DFT code, with a search for lower electronic states, 2 runs (6 to 11 atoms): 20 to 67 s each on 8 vCPUs (Intel Xeon).", "HSE06-D3(BJ) single point of a molecule in the DFT code, with a search for lower electronic states, 2 runs (6 to 11 atoms): 46 to 91 s each on 8 vCPUs (Intel Xeon).", "ωB97M-V single point of a molecule in the DFT code, with a search for lower electronic states, 2 runs (6 to 11 atoms): 55 to 234 s each on 8 vCPUs (Intel Xeon).", "rev-vdW-DF2 single point, with a search for lower electronic states, 3 runs (150 to 176 atoms): 41 to 233 s each on 16 vCPUs (AMD EPYC, Intel Xeon).", "optB88-vdW single point, with a search for lower electronic states, 3 runs (150 to 176 atoms): 40 to 192 s each on 16 vCPUs (AMD EPYC, Intel Xeon).", "HSE06-D3(BJ) single point, with a search for lower electronic states (150 atoms): 17 s on one H200.", "ωB97M-V single point, with a search for lower electronic states (150 atoms): 26 s on one H200.", "rev-vdW-DF2 single points on 4 structures in the DFT code, with a search for lower electronic states, 2 runs (176 atoms): 338 to 858 s each on 16 vCPUs (Intel Xeon).", "optB88-vdW single points on 4 structures in the DFT code, with a search for lower electronic states, 2 runs (176 atoms): 244 to 362 s each on 16 vCPUs (AMD EPYC, Intel Xeon).", "HSE06-D3(BJ) single points on 4 structures in the DFT code, with a search for lower electronic states, 2 runs (176 atoms): 1,448 to 1,518 s each on 16 vCPUs (Intel Xeon).", "a run of the DFT code that needed more memory, 4 runs (165 to 176 atoms): 852 to 4,212 s each on 16 vCPUs (AMD EPYC, Intel Xeon).", "ωB97M-V single points on 4 structures in the DFT code, with a search for lower electronic states, 2 runs (176 atoms): 7,260 to 7,777 s each on 32 vCPUs (Intel Xeon).", "r²SCAN+rVV10 search for saddles and their ends in the DFT code, with the learned potential PET-MAD choosing the steps, 2 runs (176 atoms): 458 to 1,712 s each on 16 vCPUs (AMD EPYC, Intel Xeon).", "HSE06-D3(BJ) single point, with a search for lower electronic states, 2 runs (165 to 176 atoms): 231 to 358 s each on 16 vCPUs (AMD EPYC, Intel Xeon).", "ωB97M-V single point, with a search for lower electronic states, 2 runs (165 to 176 atoms): 524 to 721 s each on 32 vCPUs (AMD EPYC).", "r²SCAN+rVV10 force constants by finite differences in the DFT code, 18 runs (26 to 176 atoms): 274 to 2,020 s each on 16 vCPUs (AMD EPYC, Intel Xeon).", "r²SCAN+rVV10 force constants by finite differences in the DFT code (6 atoms): 248 s on 8 vCPUs (Intel Xeon)."]}